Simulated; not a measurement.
{"formula": "RePCl9", "space_group": "P-1", "property": "relaxed structure and formation energy", "method": {"name": "r²SCAN+rVV10", "program": "dft", "known_error": "On crystals of molecules or chains in our tests, it missed measured formation enthalpies by 0.07 eV per atom and volumes by 3% on average. Its competing phases and elements may have used any of our builds. Put on one zero, their energies agreed within 0.13 meV per atom in nine of ten, but about one magnetic run in fifty ended in another state."}, "notes": ["The values with spin–orbit coupling rest on a further run, with no atom moved and the spins started along c. All the others leave it out.", "The hull is built from a list of measured and predicted phases of these elements, in the same method. Most of those were relaxed by a learned potential and then loosely by DFT, which in a few left the potential's cell as it was.", "In our tests the cohesive energies of 22 transition metals missed by 0.4 eV per atom on average, and a compound carries its elements' errors in proportion.", "The cohesive energy is relative to free atoms, and not to free molecules.", "A label such as Cl1 counts that element's sites, in the structure's order.", "The formation energy is relative to hcp Re, black P (measured enthalpies usually start from red P or else from white P, which lies higher) and Cl₂ molecules.", "Our list of phases has no other structure of this formula, so none was compared.", "Its gap is called direct or indirect in the zone of the magnetic cell, which is twice as large as the crystal's primitive cell and folds its bands.", "Without a U, the gap in r²SCAN+rVV10 of a compound with moments on an open d shell can be several times too narrow.", "With spin–orbit coupling a gap in r²SCAN+rVV10 is usually too narrow, so it needn't be nearer the real one than the gap without.", "The magnetic orders were compared without spin–orbit coupling, which is strong on Re, and can change which is lowest.", "r²SCAN+rVV10 can choose the wrong magnetic order, or give one to a crystal that really has none."], "caution": "Some of these results are doubtful; see the notes after them.", "structure": {"cell": {"a": 6.78, "b": 8.893, "c": 9.302, "alpha": 100.25, "beta": 95.46, "gamma": 96.22}, "sites": [["Re", "2i", 0.1135, 0.1285, 0.1731], ["P", "2i", 0.4517, 0.3149, 0.7212], ["Cl", "2i", 0.0168, 0.7438, 0.6251], ["Cl", "2i", 0.084, 0.3393, 0.0579], ["Cl", "2i", 0.1287, 0.9126, 0.2844], ["Cl", "2i", 0.2199, 0.9853, 0.9489], ["Cl", "2i", 0.2381, 0.4463, 0.7303], ["Cl", "2i", 0.337, 0.5947, 0.3779], ["Cl", "2i", 0.3458, 0.1111, 0.6115], ["Cl", "2i", 0.4431, 0.2153, 0.2601], ["Cl", "2i", 0.4406, 0.6946, 0.0798]], "relaxed_in": "r²SCAN+rVV10", "before_relaxation": {"source": "a measured one from the Crystallography Open Database", "space_group": "P-1", "cell": {"a": 6.871, "b": 8.973, "c": 9.46, "alpha": 101.07, "beta": 95.59, "gamma": 95.8}, "sites": [["Re", "2i", 0.1107, 0.1298, 0.1708], ["P", "2i", 0.4514, 0.3106, 0.7208], ["Cl", "2i", 0.0177, 0.7408, 0.6311], ["Cl", "2i", 0.0824, 0.3369, 0.0585], ["Cl", "2i", 0.1259, 0.9189, 0.2804], ["Cl", "2i", 0.2165, 0.9838, 0.9511], ["Cl", "2i", 0.2443, 0.4426, 0.7302], ["Cl", "2i", 0.3426, 0.6068, 0.3781], ["Cl", "2i", 0.3444, 0.1088, 0.6158], ["Cl", "2i", 0.4345, 0.2164, 0.2577], ["Cl", "2i", 0.4417, 0.6962, 0.0847]]}}, "values": {"formation_energy_eV_per_atom": -0.913, "energy_above_hull_meV_per_atom": 0, "cohesive_energy_eV_per_atom": 3.04, "band_gap_eV": 1.69, "gap_is_direct": false, "least_direct_gap_eV": 1.7, "density_g_per_cm3": 3.27, "volume_Å3_per_atom": 24.77, "magnetic_order": "antiferromagnetic", "kind_of_order_is_decided_in_this_method": true, "net_moment_μB_per_formula_unit": 0.0, "formation_energy_with_spin_orbit_eV_per_atom": -0.907, "band_gap_with_spin_orbit_eV": 1.55, "dimensions_of_bonding": 0, "is_polar": false, "nearest_neighbours_Å": {"P–Cl": 1.94, "Re–Cl": 2.3}, "neighbours": {"Re": "6 Cl at 2.30 to 2.46 Å [ReCl₆ octahedron, angles 82 to 96°]", "P": "4 Cl (2 at 1.94, 1 at 1.95 and 1 at 1.96 Å)", "Cl1, Cl2, Cl3 and Cl8": "1 Re at 2.30 to 2.34 Å", "Cl4": "2 Re at 2.46 Å (98° apart)", "Cl5, Cl6, Cl7 and Cl9": "1 P at 1.94 to 1.96 Å"}, "shortest_distances_of_other_pairs_Å": {"Re–Re": 3.69}, "lowest_mixture_of_other_formulas": [{"formula": "Re2P3Cl24", "space_group": "P4_2/mbc", "share_of_atoms": 0.879, "formation_energy_eV_per_atom": -0.9, "structure_is_from": "the Materials Project"}, {"formula": "ReCl3", "space_group": "R-3m", "share_of_atoms": 0.121, "formation_energy_eV_per_atom": -0.916, "structure_is_from": "the Materials Project"}], "energy_above_that_mixture_meV_per_atom": -10}, "measured": ["Measured at an unlisted temperature: a = 6.871 Å, b = 8.973 Å, c = 9.460 Å, α = 101.07°, β = 95.59° and γ = 95.80° (Beck et al., Zeitschrift für anorganische und allgemeine Chemie, 1999; COD 2002164). The relaxed volume is 3.6% smaller. In the measured cell, the relaxed fractional coordinates put every atom within 0.12 Å of its measured place."], "notes_on_the_results": {"notes": ["DFT reaches this structure both by itself and after a learned potential has taken the relaxation's first steps. No distortion of lower symmetry was looked for, except any that an order of spins or orbitals brings, so the crystal may be unstable against one.", "Through its 6 Cl, Re shares an edge with 1 Re. Through its 4 Cl, P shares no corner.", "The strongest bonds, judged by their lengths, form separate Re₂Cl₁₀ and PCl₄ groups, and the shortest contact between those is Cl–Cl at 3.35 Å.", "Its band edges weren't searched for again with spin–orbit coupling, so its gap with that may be too wide."]}, "run_times": {"relaxation_and_ground_state": ["The learned potential PET-MAD, first guess at the structure, which DFT may not use (22 atoms): 17 s on 4 vCPUs (AMD EPYC).", "r²SCAN+rVV10 single point, 58 runs: from 6 s (22 atoms, 18 k-points, light settings) to 19 s (44 atoms, 24 k-points, spin-polarised, light settings) on 16 vCPUs (AMD EPYC), summing to 11 min.", "r²SCAN+rVV10 single point (22 atoms, 12 k-points, light settings): 10 s on 4 vCPUs (AMD EPYC).", "r²SCAN+rVV10 relaxation, 11 runs (spin-polarised): from 15 s (22 atoms, 12 k-points, 5 steps) to 71 s (44 atoms, 48 k-points, 6 steps) on 16 vCPUs (AMD EPYC), summing to 7.0 min.", "r²SCAN+rVV10 single point with band energies, 4 runs (44 atoms, spin-polarised): from 26 s (8 k-points, bands at 12 k-points) to 1.9 min (48 k-points, bands at 77 k-points) on 16 vCPUs (AMD EPYC), summing to 5.2 min.", "r²SCAN+rVV10+SOC single point with band energies (44 atoms, 8 k-points, bands at 12 k-points): 82 s on 16 vCPUs (AMD EPYC).", "Together these used 6.6 vCPU-hours."]}}